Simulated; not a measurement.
{"formula": "SrBi2Al2O7", "space_group": "R32", "property": "Raman spectrum", "method": {"name": "harmonic modes at Γ, from force constants, Born charges and Raman tensors by perturbation theory in r²SCAN, with Placzek's formula for a powder's areas at 532 nm and 300 K, off resonance", "program": "The DFT code, with our own scripts for the modes, their symmetries and their areas", "known_error": "In our tests on 40 insulators, half of 110 measured Raman lines were met within 1.4%, and nine in ten within 7%; the line of largest area was the one that is measured strongest in 8 of 10 crystals (whose spectra we took from memory), and no efficiency was set against a measured one."}, "notes": ["Strongest means of largest area. Widths aren't calculated, and a narrow line may stand taller.", "Only a few kinds of bond are examined in naming a mode's motion, so it may also stretch others.", "The vibrations are calculated without spin–orbit coupling, which can shift them with such heavy atoms.", "Stability away from Γ wasn't calculated.", "The remaining notes are on the crystal's structure and ground state.", "With spin–orbit coupling a gap in r²SCAN is usually too narrow, so it needn't be nearer the real one than the gap without."], "structure": {"cell": {"a": 5.433, "c": 23.368}, "sites": [["Sr", "3a", 0, 0, 0], ["Bi", "6c", 0, 0, 0.2178], ["Al", "6c", 0, 0, 0.4254], ["O", "3b", 0, 0, 0.5], ["O", "18f", 0.0094, 0.3777, 0.0681]], "relaxed_in": "r²SCAN", "starting_structure": "a calculated one from the Open Quantum Materials Database"}, "values": {"lines_allowed_by_symmetry": 16, "strongest_line_cm-1": 639, "strongest_line_percent_of_area": 34, "strongest_line_efficiency_1e-9_per_cm_per_sr": 200, "total_efficiency_1e-9_per_cm_per_sr": 600, "lines": [{"frequency_cm-1": 36, "symmetry": "E", "area_percent_of_strongest": null, "kinetic_energy_and_motion": "Bi 48%, O 44%"}, {"frequency_cm-1": 69, "symmetry": "E", "area_percent_of_strongest": 6, "kinetic_energy_and_motion": "O 47%, Bi 46%"}, {"frequency_cm-1": 95, "symmetry": "A1", "area_percent_of_strongest": 34, "kinetic_energy_and_motion": "Bi 94%"}, {"frequency_cm-1": 126, "symmetry": "E", "area_percent_of_strongest": 9, "kinetic_energy_and_motion": "Sr 81%"}, {"frequency_cm-1": 205, "symmetry": "E", "area_percent_of_strongest": "<1", "kinetic_energy_and_motion": "O 79%; bends Al₂O₇ groups"}, {"frequency_cm-1": 235, "symmetry": "E", "area_percent_of_strongest": 14, "kinetic_energy_and_motion": "O 88%; bends Al₂O₇ groups"}, {"frequency_cm-1": 243, "symmetry": "A1", "area_percent_of_strongest": 6, "kinetic_energy_and_motion": "O 98%; bends Al₂O₇ groups"}, {"frequency_cm-1": 346, "symmetry": "E", "area_percent_of_strongest": 5, "kinetic_energy_and_motion": "O 55%, Al 39%; bends Al₂O₇ groups"}, {"frequency_cm-1": 382, "symmetry": "E", "area_percent_of_strongest": 6, "kinetic_energy_and_motion": "O 67%, Al 31%; bends Al₂O₇ groups"}, {"frequency_cm-1": 421, "symmetry": "A1", "area_percent_of_strongest": 65, "kinetic_energy_and_motion": "Al 56%, O 43%; stretches Al–O symmetrically"}, {"frequency_cm-1": 518, "symmetry": "E", "area_percent_of_strongest": 19, "kinetic_energy_and_motion": "O 87%; bends Al₂O₇ groups"}, {"frequency_cm-1": 528, "symmetry": "E", "area_percent_of_strongest": 12, "kinetic_energy_and_motion": "O 89%; bends Al₂O₇ groups"}, {"frequency_cm-1": 639, "symmetry": "A1", "area_percent_of_strongest": 100, "kinetic_energy_and_motion": "O 72%, Al 24%; bends Al₂O₇ groups"}, {"frequency_cm-1": 716, "symmetry": "E", "area_percent_of_strongest": "<1", "kinetic_energy_and_motion": "O 59%, Al 41%; stretches Al–O antisymmetrically"}, {"frequency_cm-1": 717, "symmetry": "E", "area_percent_of_strongest": "<1", "kinetic_energy_and_motion": "O 59%, Al 41%; stretches Al–O antisymmetrically"}, {"frequency_cm-1": 723, "symmetry": "A1", "area_percent_of_strongest": 14, "kinetic_energy_and_motion": "O 82%, Al 18%; stretches Al–O symmetrically"}], "optical_modes_by_where_symmetry_allows_them": {"Raman": "5A1", "infrared": "6A2", "Raman and infrared": "11E"}, "mean_electronic_permittivity": 3.43}, "ground_state": {"method": "r²SCAN", "program": "dft", "energy_above_hull_meV_per_atom": 63, "magnetic_order": "none"}, "notes_on_the_results": {"notes": ["Its lines under 50 cm⁻¹ aren't counted among the strongest, in the shares or in the efficiencies. They lie close to the laser's own line, and their areas go nearly as the inverse square of an unsure frequency. As calculated, and in percent of the strongest line above 50 cm⁻¹, the area is 67 at 36 cm⁻¹.", "In the vibration at 639 cm⁻¹, with the largest move of an atom taken as 0.1 Å, the first-order changes of length include −0.02 to +0.08 Å for Al–O (1.74 to 1.76 Å long, and changing most at 1.74), −0.10 Å for Bi–O (2.07 Å long) and +0.08 Å for Sr–O (2.58 Å long).", "For the three strongest lines above 50 cm⁻¹, the sites with at least 15% of the kinetic energy are: O2 (72%) and Al (24%) in the A1 line at 639 cm⁻¹; Al (56%) and O2 (43%) in the A1 line at 421 cm⁻¹; Bi (94%) in the A1 line at 95 cm⁻¹. An element's sites are numbered in the structure's order.", "Polar modes are given at their transverse frequencies, with only the Raman area that is scattered within about 15 cm⁻¹ of those. Their longitudinal and oblique waves scatter at other frequencies, up to 948 cm⁻¹, and are left out of the lines, the total and the shares.", "The remaining notes are on the crystal's structure and ground state.", "Without spin–orbit coupling, a wide gap in r²SCAN of an oxide of Bi is typically within about 10% of the measured edge of absorption."]}, "run_times": {"this_property": ["r²SCAN DFPT Γ-point phonons, permittivity and Born charges with their ground state (12 atoms, 49 k-points, further k-points of its own for the field's response): 17 s on 16 vCPUs (AMD EPYC).", "r²SCAN DFPT Raman tensors and χ⁽²⁾ with their ground state (12 atoms, 3×3×3 k-mesh, 4×4×4 k-mesh for the density and further k-points of its own for the field's response): 37 s on 16 vCPUs (AMD EPYC).", "Together these used 14 vCPU-minutes."]}}